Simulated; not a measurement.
{"formula": "Sr2Pd4CuP3", "space_group": "P-4m2", "property": "Bader charges", "method": {"name": "r²SCAN, with Bader's analysis of the density", "program": "our DFT code", "known_error": "In our tests on over 100 crystals, our DFT code's and VASP's mean charges of an element differed by 0.01 e in the median, and by about 0.3 e at most, in perchlorates, where our DFT code's match a calculation with all the electrons."}, "notes": ["Sites are numbered by element in the order of the structure's list, and are given only where an element's atoms differ by 0.05 e or more.", "A Bader charge is not an oxidation state: in a salt it's usually smaller, and in an alloy it also counts how the atoms share the space.", "Our own script averages the atoms' charges, and gives any maximum of the density on a bond between two like atoms of a non-metal or metalloid to those atoms.", "Electrons between the atoms, as in an electride, count as an atom's unless the density has a maximum there."], "values": {"mean_charges_e": {"Sr": 1.41, "Pd": -0.34, "Cu": 0.08, "P": -0.51}, "charges_of_unlike_sites_e": {"Pd1": -0.21, "Pd2": -0.22, "Pd3": -0.47, "P1": -0.56, "P2": -0.49}, "mean_basin_volumes_Å3": {"Sr": 17.1, "Pd": 18.8, "Cu": 13.9, "P": 18.8}}, "structure": {"cell": {"a": 4.294, "c": 9.749}, "sites": [["Sr", "2g", 0, 0.5, 0.2544], ["Pd", "1a", 0, 0, 0], ["Pd", "1b", 0.5, 0.5, 0], ["Pd", "2g", 0, 0.5, 0.6243], ["Cu", "1c", 0.5, 0.5, 0.5], ["P", "1d", 0, 0, 0.5], ["P", "2g", 0, 0.5, 0.8704]], "relaxed_in": "r²SCAN", "starting_structure": "a calculated one from the Alexandria database"}, "ground_state": {"method": "r²SCAN", "program": "our DFT code", "energy_above_hull_meV_per_atom": 90, "magnetic_order": "none"}, "run_times": {"this_property": ["Our DFT code, r²SCAN single point with Bader charges (10 atoms, 486 k-points): 77 s on 4 vCPUs (Intel Xeon)."]}}